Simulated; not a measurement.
{"formula": "Zr8Fe2Pd", "space_group": "C2/m", "property": "Bader charges", "method": {"name": "r²SCAN, with Bader's analysis of the density", "program": "our DFT code", "known_error": "In our tests on over 100 crystals, our DFT code's and VASP's mean charges of an element differed by 0.01 e in the median, and by about 0.3 e at most, in perchlorates, where our DFT code's match a calculation with all the electrons."}, "notes": ["Sites are numbered by element in the order of the structure's list, and are given only where an element's atoms differ by 0.05 e or more.", "A Bader charge is not an oxidation state: in a salt it's usually smaller, and in an alloy it also counts how the atoms share the space.", "Our own script averages the atoms' charges, and gives any maximum of the density on a bond between two like atoms of a non-metal or metalloid to those atoms.", "Electrons between the atoms, as in an electride, count as an atom's unless the density has a maximum there.", "The remaining notes are on the crystal's structure and ground state.", "r²SCAN puts the magnetic metals Cr, Fe and Co too low in energy beside many of their compounds, so one that has been made can seem unstable, most of all where that element is among its competing phases.", "r²SCAN can give a metal moments that are too large, or that the real one lacks, and can choose the wrong order."], "values": {"mean_charges_e": {"Zr": 0.79, "Fe": -2.09, "Pd": -2.12}, "charges_of_unlike_sites_e": {"Zr1": 0.84, "Zr2": 0.94, "Zr3": 0.57, "Zr4": 0.8}, "mean_basin_volumes_Å3": {"Zr": 18.5, "Fe": 22.4, "Pd": 28.0}}, "structure": {"cell": {"a": 16.74, "b": 4.655, "c": 6.065, "beta": 110.62}, "sites": [["Zr", "4i", 0.0953, 0, 0.4862], ["Zr", "4i", 0.1798, 0, 0.0167], ["Zr", "4i", 0.2995, 0, 0.6539], ["Zr", "4i", 0.4691, 0, 0.2286], ["Fe", "4i", 0.3348, 0, 0.2607], ["Pd", "2a", 0, 0, 0]], "relaxed_in": "r²SCAN", "starting_structure": "a calculated one from the Alexandria database"}, "ground_state": {"method": "r²SCAN", "program": "our DFT code", "energy_above_hull_meV_per_atom": 124, "magnetic_order": "antiferromagnetic"}, "run_times": {"this_property": ["Our DFT code, r²SCAN single point with Bader charges (22 atoms, 192 k-points, spin-polarised): 3.0 min on 16 vCPUs (AMD EPYC)."]}}